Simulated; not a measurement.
{"formula": "La4SiAs2Se", "space_group": "P2/m", "property": "orbital make-up of the electronic states", "method": {"name": "r²SCAN+rVV10, with Löwdin's projections of the states", "program": "our DFT code", "known_error": "In our tests on 61 crystals, our DFT code and VASP agreed within 0.05 eV on a centre and 1 point on a share nine times in ten, but another choice of orbitals often changes a share by 10 to 60% of itself, and typically moves a centre by 0.1 eV, or by 0.3 for an early metal's d and 0.7 for a metal's p."}, "notes": ["Our DFT code projects the states on free atoms' orbitals, made orthogonal by Löwdin's method, and our own script averages over energy, so counts and shares are approximate.", "A shell's centre is the mean energy of the middle 80% of its filled states, over all its element's atoms, and its marks are the means around their 10% and 90% points. Its count includes its share of the bonds, so a formally empty shell has one too.", "Energies are from the Fermi level, and states are counted down to −12 eV, or −17 for La 5d, Si 3p, As 4s, As 4p and Se 4p. A shell may have gaps between its marks, so its centre is a mean and needn't be a level. Weight in a distant band can pull a mark far out, and the centre too.", "Densities of states are of both spins, and are converged to about 5%, except beside narrow peaks and in dips. Those at the Fermi level are averaged over about 0.1 eV, so beside a steep edge they take in its tail.", "The rest of the states lies in shells that aren't named, such as most elements' outer s, or in no orbital, as between the atoms. Most metals' empty p shells aren't projected on, so their neighbours' counts and shares take in part of that weight.", "The d shell of La is wide enough to take in part of the neighbours' states, so its weight in the filled states and at the Fermi level can be too high.", "The f shell of La is empty in the free atom, so its count is mixed in from other states, and its weight in the filled states and at the Fermi level depends much on the projection.", "These states are calculated without spin–orbit coupling, which would split Se 4p."], "structure": {"cell": {"a": 7.561, "b": 4.352, "c": 7.564, "beta": 109.29}, "sites": [["La", "2m", 0.2546, 0, 0.7575], ["La", "2n", 0.2514, 0.5, 0.2478], ["Si", "1a", 0, 0, 0], ["As", "1e", 0.5, 0.5, 0], ["As", "1g", 0.5, 0, 0.5], ["Se", "1f", 0, 0.5, 0.5]], "relaxed_in": "r²SCAN+rVV10", "starting_structure": "a calculated one from the Alexandria database"}, "values": {"filled_shells": {"La 5d": {"electrons_per_atom": 2.0, "centre_eV": null, "lower_mark_eV": null, "upper_mark_eV": -0.5}, "La 4f": {"electrons_per_atom": 0.2, "centre_eV": -1.53, "lower_mark_eV": -4.4, "upper_mark_eV": -0.4}, "Si 3p": {"electrons_per_atom": 3.1, "centre_eV": -0.84, "lower_mark_eV": -2.8, "upper_mark_eV": -0.4}, "As 4s": {"electrons_per_atom": 1.5, "centre_eV": -9.91, "lower_mark_eV": -10.0, "upper_mark_eV": -9.7}, "As 4p": {"electrons_per_atom": 3.8, "centre_eV": -1.96, "lower_mark_eV": -2.8, "upper_mark_eV": -1.3}, "Se 4p": {"electrons_per_atom": 4.6, "centre_eV": -3.57, "lower_mark_eV": -4.0, "upper_mark_eV": -2.4}}, "states_at_the_fermi_level_per_eV_per_atom": 0.13, "mean_states_per_eV_per_atom_in_ranges_from_the_fermi_level": {"−1.5 to 0 eV": 0.52, "−0.3 to 0 eV": 0.21, "0 to 0.3 eV": 0.14, "0 to 1.5 eV": 0.36}, "shares_at_the_fermi_level_percent": {"La 5d": 47, "Si 3p": 28, "As 4p": 13, "La 4f": 9, "Se 4p": 1, "the rest": 3}, "states_at_the_fermi_level_per_eV_per_atom_of_its_element": {"La 5d": 0.12, "La 4f": 0.023, "Si 3p": 0.29, "As 4s": 0.001, "As 4p": 0.066, "Se 4p": 0.01}}, "ground_state": {"method": "r²SCAN+rVV10", "program": "our DFT code", "energy_above_hull_meV_per_atom": 42, "magnetic_order": "none"}, "notes_on_the_results": {"notes": ["Part of La 5d lies far down, among the s bands, which pull its lower mark down to −7.6 eV, and can pull its centre too, which comes out at −2.24 eV, so neither is given as a value.", "Within 1.5 eV of the Fermi level the density of states, per eV and atom and averaged over about 0.1 eV, is highest (1.19) at −0.80 eV. It stays above half of that from −0.97 to −0.38 eV. Within 1.5 eV of the Fermi level it is lowest (0.029) at −1.25 eV."]}, "run_times": {"this_property": ["Our DFT code, r²SCAN+rVV10 single point with density of states (8 atoms, 200 k-points, 1,215-point k-mesh for the density of states): 55 s on 16 vCPUs (Intel Xeon)."]}}